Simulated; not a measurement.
{"formula": "TaBe2", "space_group": "Fd-3m", "property": "orbital make-up of the electronic states", "method": {"name": "r²SCAN, with Löwdin's projections of the states", "program": "our DFT code", "known_error": "In our tests on 61 crystals, our DFT code and VASP agreed within 0.05 eV on a centre and 1 point on a share nine times in ten, but another choice of orbitals often changes a share by 10 to 60% of itself, and typically moves a centre by 0.1 eV, or by 0.3 for an early metal's d and 0.7 for a metal's p."}, "notes": ["Our DFT code projects the states on free atoms' orbitals, made orthogonal by Löwdin's method, and our own script averages over energy, so counts and shares are approximate.", "A shell's centre is the mean energy of the middle 80% of its filled states, over all its element's atoms, and its marks are the means around their 10% and 90% points. Its count includes its share of the bonds, so a formally empty shell has one too.", "Energies are from the Fermi level, and states are counted down to −17 eV. A shell may have gaps between its marks, so its centre is a mean and needn't be a level. Weight in a distant band can pull a mark far out, and the centre too.", "Densities of states are of both spins, and are converged to about 5%, except beside narrow peaks and in dips. Those at the Fermi level are averaged over about 0.1 eV, so beside a steep edge they take in its tail.", "The rest of the states lies in shells that aren't named, such as most elements' outer s, or in no orbital, as between the atoms. Most metals' empty p shells aren't projected on, so their neighbours' counts and shares take in part of that weight.", "These states are calculated without spin–orbit coupling, which would split Ta 5d.", "The remaining notes are on the crystal's structure and ground state.", "A real form can lie above another if it is made at high pressure or temperature. DFT can also misrank two forms, as r²SCAN puts rutile above anatase, and hcp Co above bcc."], "structure": {"origin_choice": 2, "cell": {"a": 6.509}, "sites": [["Ta", "8a", 0.125, 0.125, 0.125], ["Be", "16d", 0.5, 0.5, 0.5]], "relaxed_in": "r²SCAN", "starting_structure": "a calculated one from the Materials Project"}, "values": {"filled_shells": {"Ta 5d": {"electrons_per_atom": 3.8, "centre_eV": -1.7, "lower_mark_eV": -4.6, "upper_mark_eV": -0.3}}, "states_at_the_fermi_level_per_eV_per_atom": 0.41, "mean_states_per_eV_per_atom_in_ranges_from_the_fermi_level": {"−1.5 to 0 eV": 0.7, "−0.3 to 0 eV": 0.85, "0 to 0.3 eV": 0.46, "0 to 1.5 eV": 0.26}, "shares_at_the_fermi_level_percent": {"Ta 5d": 65, "the rest": 35}, "states_at_the_fermi_level_per_eV_per_atom_of_its_element": {"Ta 5d": 0.8}}, "ground_state": {"method": "r²SCAN", "program": "our DFT code", "energy_above_hull_meV_per_atom": 31, "magnetic_order": "none"}, "notes_on_the_results": {"notes": ["Within 1.5 eV of the Fermi level the density of states, per eV and atom and averaged over about 0.1 eV, is highest (1.09) at −0.25 eV. It stays above half of that from −0.93 to −0.08 eV. Within 1.5 eV of the Fermi level it is lowest (0.035) at +1.10 eV.", "The remaining notes are on the crystal's structure and ground state.", "Another structure of this formula, one from OQMD in space group P6/mmm, lies 11 meV per atom below the crystal."]}, "run_times": {"this_property": ["Our DFT code, r²SCAN single point with density of states (6 atoms, 10×10×10 k-mesh, 18×18×18 k-mesh for the density of states): 11 s on 4 vCPUs (AMD EPYC)."]}}